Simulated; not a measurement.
{"material": "TiPt₃ on Cd₂SeTe(001)", "family": "metallic compounds on III–V and II–VI semiconductors", "design": {"semiconductor": "Cd2SeTe", "face": "(001)", "contact": "TiPt3"}, "name": "TiPt₃ on Cd₂SeTe(001)", "semiconductor": "Cd2SeTe", "semiconductor_face": "(001)", "contact": "TiPt3", "contact_structure": "relaxed from COD 1539263", "contact_space_group": "Pm-3m", "spin": "none, so any magnetic order is left out", "terminating_element": null, "segregated_element": null, "method": "Periodic cells of alternating semiconductor and contact, each with two interfaces and its own orientation of the contact, which takes the strain. The learned potential PET-MAD chose each cell's endings and arrangement. Our DFT code then relaxed all but the semiconductor's middle in r²SCAN (PAW, 480 eV). A barrier joins r²SCAN's Fermi level to the bulk's HSE06 band edges through the electrostatic potential in that middle, with spin–orbit coupling in the valence edge. It and the interface energy are means of the cell's two interfaces. The interface energy is against the bulk semiconductor and the strained contact, whose strain energy is the learned potential's, at the chemical potentials given, which are in the middle of any range that is left free, and against the pure element for any added atoms. That with no reservoir has each cell at the potentials that favour it least, of those that the two crystals allow with the difference between the two mixed elements held as given. A relaxation has settled once its forces are under 0.12 eV/Å and the next step promises under 0.03 eV, or once they are under 0.35 eV/Å and two steps have gained under 0.03 eV.", "check_against_measurements": {"summary": "This method failed its comparison with measurements on such contacts. Against 47 published barriers of cleanly laid contacts on III–V crystals, nearly all pure metals and two on an antimony-covered face, it was 0.30 eV off (root mean square), and 0.19 eV too low on average. The difference between two contacts on one crystal was 0.22 eV off, which is worse than the 0.17 eV of predicting none, though the difference between two semiconductors under one metal did beat that. These compounds, the ordered alloys and interface energies are unchecked. So these values are this method's, and aren't known to be a real contact's.", "properties": {}}, "notes": ["with one cell, the barrier is that of the arrangement found, and another search could give a different one", "every interface is clean and at 0 K; the search lets the outer 3 to 4 Å of each crystal mix, which for a reactive metal can take up most or all of the contact, as that may be only 11 Å thick", "the search is short and can miss the lowest arrangement, and the barriers have no image lowering or band bending", "the k-mesh is shifted to leave out the zone's centre, so states at a band's very edge aren't sampled; a negative barrier means that the Fermi level lies in the band, and its size is rough", "VASP supplied the band edges' small steps from the k-mesh to the true extrema, and the spin–orbit shift", "the two mixed elements' chemical potentials differ as the energies of formation of CdSe and CdTe do, or as nearly as the contact allows", "Cd₂SeTe is an ordered crystal, which stands for the alloy with equal parts", "a parent compound's calculated gap is 0.2 to 0.4 eV too narrow, so this crystal's is probably narrower than the real alloy's", "the comparison with measurements above has no II–VI crystal; in a separate one, electron barriers on ZnS, ZnTe and CdTe were nearly 0.4 eV too low"], "caution": "Some of these results are doubtful; see the notes after them.", "electron_barrier_eV": 0.21, "hole_barrier_eV": 0.89, "hse06_band_gap_eV": 1.1, "interface_energy_J_per_m2": 0.85, "interface_energy_with_no_reservoir_J_per_m2": 1.56, "values_are": "means over the cells", "cells_without_a_result": 0, "barrier_standard_error_eV": 0.42, "barrier_standard_error_is": "from the difference between a cell's two interfaces", "chemical_potentials_against_the_elements_eV": {"Cd": -0.55, "Se": -0.95, "Te": -0.55, "Ti": -1.84, "Pt": -0.61}, "cells": [{"contact_face": "(100)", "contact_strains_percent": [2.7, 2.6], "area_angstrom2": 81.0, "formula": "Cd35Pt55Se16Te21Ti15", "electron_barrier_eV": 0.21, "hole_barrier_eV": 0.89, "interface_energy_J_per_m2": 0.85, "rough_electron_barriers_at_the_semiconductors_upper_and_lower_faces_from_the_field_in_its_middle_eV": [-0.21, 0.63], "k_mesh": [4, 4, 1], "largest_force_eV_per_angstrom": 0.08, "relaxation_settled": true, "thickest_mixed_layer_angstrom": 0.0, "contact_atoms": 70, "contact_atoms_over_3.6_angstrom_from_the_semiconductors": 50, "structure_from_the_learned_potential": {"lattice_angstrom": [[9.0, 0.0, 0.0], [0.0, 9.002, 0.0], [3.843, -1.367, 42.31]], "species": ["Pt", "Pt", "Pt", "Pt", "Pt", "Ti", "Ti", "Ti", "Ti", "Ti", "Pt", "Pt", "Pt", "Pt", "Pt", "Pt", "Pt", "Pt", "Pt", "Pt", "Te", "Cd", "Cd", "Cd", "Cd", "Te", "Te", "Te", "Te", "Cd", "Cd", "Cd", "Cd", "Se", "Se", "Se", "Se", "Cd", "Cd", "Cd", "Cd", "Te", "Te", "Te", "Te", "Cd", "Cd", "Cd", "Cd", "Se", "Se", "Se", "Se", "Cd", "Cd", "Cd", "Cd", "Te", "Te", "Te", "Te", "Cd", "Cd", "Cd", "Cd", "Se", "Se", "Se", "Se", "Cd", "Cd", "Cd", "Cd", "Te", "Te", "Te", "Te", "Cd", "Cd", "Cd", "Cd", "Se", "Se", "Cd", "Se", "Se", "Cd", "Cd", "Te", "Te", "Te", "Te", "Pt", "Pt", "Pt", "Pt", "Pt", "Pt", "Pt", "Pt", "Pt", "Pt", "Ti", "Ti", "Ti", "Ti", "Ti", "Pt", "Pt", "Pt", "Pt", "Pt", "Pt", "Pt", "Pt", "Pt", "Pt", "Pt", "Pt", "Pt", "Pt", "Pt", "Ti", "Ti", "Ti", "Ti", "Ti", "Pt", "Pt", "Pt", "Pt", "Pt", "Pt", "Pt", "Pt", "Pt", "Pt", "Pt", "Pt", "Pt", "Pt", "Pt"], "cartesian_positions_angstrom": [[4.139, 4.571, -16.834], [5.92, 0.983, -16.809], [2.343, 8.147, -16.804], [0.548, 2.763, -16.79], [7.714, 6.385, -16.781], [3.231, 1.824, -16.682], [1.375, 5.491, -16.671], [5.05, 7.317, -16.674], [6.885, 3.67, -16.669], [8.644, 0.067, -16.622], [3.224, 6.394, -14.955], [2.315, 3.655, -14.944], [5.06, 2.747, -14.949], [7.756, 1.868, -14.92], [8.631, 4.585, -14.907], [1.466, 0.928, -14.903], [0.515, 7.291, -14.895], [4.144, 0.07, -14.901], [5.965, 5.491, -14.916], [6.831, 8.226, -14.891], [4.111, 4.565, -13.256], [0.756, 2.732, -12.934], [5.943, 1.126, -12.809], [2.528, 8.009, -12.796], [7.452, 6.525, -12.813], [4.888, 6.947, -11.037], [0.533, 6.731, -10.987], [3.885, 2.064, -10.968], [8.157, 2.224, -10.809], [4.522, 4.494, -9.488], [0.054, -0.015, -9.342], [0.016, 4.468, -9.241], [4.566, 9.03, -9.153], [6.827, 8.996, -7.751], [6.707, 4.522, -7.824], [2.241, -0.007, -7.768], [2.296, 4.493, -7.838], [6.75, 6.751, -6.324], [6.75, 2.25, -6.324], [2.25, 6.751, -6.324], [2.25, 2.25, -6.324], [0.0, 6.751, -4.631], [0.0, 2.25, -4.631], [4.5, 6.751, -4.631], [4.5, 2.25, -4.631], [0.0, 0.0, -2.94], [0.0, 4.501, -2.94], [4.5, 0.0, -2.94], [4.5, 4.501, -2.94], [6.75, 9.002, -1.47], [6.75, 4.501, -1.47], [2.25, 0.0, -1.47], [2.25, 4.501, -1.47], [6.75, 6.751, 0.0], [6.75, 2.25, 0.0], [2.25, 6.751, 0.0], [2.25, 2.25, 0.0], [0.0, 6.751, 1.693], [0.0, 2.25, 1.693], [4.5, 6.751, 1.693], [4.5, 2.25, 1.693], [0.0, 0.0, 3.384], [0.0, 4.501, 3.384], [4.5, 0.0, 3.384], [4.5, 4.501, 3.384], [6.75, 9.002, 4.854], [6.75, 4.501, 4.854], [2.25, 0.0, 4.854], [2.25, 4.501, 4.854], [6.75, 6.751, 6.324], [6.75, 2.25, 6.324], [2.25, 6.751, 6.324], [2.25, 2.25, 6.324], [0.001, 6.734, 8.006], [0.004, 2.262, 8.077], [4.495, 6.741, 7.97], [4.493, 2.244, 8.063], [8.815, 4.542, 9.735], [4.453, 4.552, 9.686], [4.621, 8.931, 9.698], [9.031, 8.96, 9.72], [2.33, 8.694, 11.105], [6.609, 4.711, 11.231], [2.445, 2.096, 11.773], [6.82, 8.807, 11.252], [2.201, 4.576, 11.339], [6.594, 2.244, 11.744], [2.556, 5.044, 13.968], [4.36, 1.552, 14.143], [6.113, 6.784, 14.229], [0.768, 8.533, 14.241], [8.135, 3.217, 14.253], [2.585, 0.507, 15.985], [4.353, 5.901, 15.977], [7.08, 5.004, 15.978], [3.476, 3.244, 15.987], [5.271, 8.61, 15.975], [6.181, 2.316, 16.011], [1.699, 6.788, 15.998], [7.973, 7.703, 15.995], [8.896, 1.406, 16.018], [0.825, 4.131, 16.038], [3.479, 7.703, 17.813], [5.265, 4.11, 17.815], [7.069, 0.5, 17.822], [1.702, 2.312, 17.829], [8.884, 5.911, 17.827], [4.387, 1.375, 17.882], [6.204, 6.81, 17.88], [2.595, 5.004, 17.889], [0.775, 8.634, 17.89], [7.941, 3.199, 17.895], [3.478, 3.199, 19.794], [8.88, 1.414, 19.808], [5.283, 8.597, 19.8], [1.683, 6.806, 19.788], [7.076, 5.014, 19.792], [2.584, 0.502, 19.795], [7.99, 7.712, 19.796], [4.384, 5.904, 19.794], [0.773, 4.106, 19.788], [6.168, 2.302, 19.807], [1.669, 2.3, 21.723], [7.071, 0.514, 21.724], [3.476, 7.708, 21.718], [8.881, 5.898, 21.721], [5.288, 4.11, 21.725], [4.374, 1.401, 21.704], [0.784, 8.6, 21.699], [6.181, 6.809, 21.7], [2.58, 5.001, 21.697], [7.975, 3.212, 21.701], [3.479, 3.207, 23.609], [8.879, 1.407, 23.587], [5.275, 8.603, 23.604], [1.682, 6.806, 23.599], [7.077, 5.004, 23.59], [2.577, 0.507, 23.6], [7.979, 7.705, 23.595], [4.376, 5.903, 23.597], [0.785, 4.109, 23.597], [6.175, 2.302, 23.599]]}, "structure_relaxed_in_r2scan": {"lattice_angstrom": [[9.0, 0.0, 0.0], [0.0, 9.002, 0.0], [3.845, -1.368, 42.277]], "species": ["Pt", "Pt", "Pt", "Pt", "Pt", "Ti", "Ti", "Ti", "Ti", "Ti", "Pt", "Pt", "Pt", "Pt", "Pt", "Pt", "Pt", "Pt", "Pt", "Pt", "Te", "Cd", "Cd", "Cd", "Cd", "Te", "Te", "Te", "Te", "Cd", "Cd", "Cd", "Cd", "Se", "Se", "Se", "Se", "Cd", "Cd", "Cd", "Cd", "Te", "Te", "Te", "Te", "Cd", "Cd", "Cd", "Cd", "Se", "Se", "Se", "Se", "Cd", "Cd", "Cd", "Cd", "Te", "Te", "Te", "Te", "Cd", "Cd", "Cd", "Cd", "Se", "Se", "Se", "Se", "Cd", "Cd", "Cd", "Cd", "Te", "Te", "Te", "Te", "Cd", "Cd", "Cd", "Cd", "Se", "Se", "Cd", "Se", "Se", "Cd", "Cd", "Te", "Te", "Te", "Te", "Pt", "Pt", "Pt", "Pt", "Pt", "Pt", "Pt", "Pt", "Pt", "Pt", "Ti", "Ti", "Ti", "Ti", "Ti", "Pt", "Pt", "Pt", "Pt", "Pt", "Pt", "Pt", "Pt", "Pt", "Pt", "Pt", "Pt", "Pt", "Pt", "Pt", "Ti", "Ti", "Ti", "Ti", "Ti", "Pt", "Pt", "Pt", "Pt", "Pt", "Pt", "Pt", "Pt", "Pt", "Pt", "Pt", "Pt", "Pt", "Pt", "Pt"], "cartesian_positions_angstrom": [[4.138, 4.575, -16.867], [5.911, 0.983, -16.819], [2.348, 8.147, -16.814], [0.551, 2.758, -16.804], [7.7, 6.398, -16.796], [3.232, 1.83, -16.676], [1.375, 5.48, -16.668], [5.041, 7.311, -16.661], [6.876, 3.679, -16.666], [8.64, 0.068, -16.615], [3.223, 6.365, -14.986], [2.327, 3.656, -14.97], [5.048, 2.773, -14.985], [7.743, 1.872, -14.935], [8.621, 4.583, -14.92], [1.457, 0.927, -14.926], [0.519, 7.28, -14.912], [4.138, 0.074, -14.91], [5.943, 5.489, -14.936], [6.832, 8.228, -14.908], [4.108, 4.552, -13.255], [0.731, 2.718, -12.972], [5.921, 1.144, -12.825], [2.558, 7.982, -12.804], [7.439, 6.535, -12.828], [4.894, 6.947, -10.977], [0.533, 6.759, -11.008], [3.935, 2.042, -10.892], [8.171, 2.245, -10.822], [4.534, 4.485, -9.458], [0.047, -0.002, -9.339], [0.021, 4.484, -9.228], [4.566, 9.014, -9.082], [6.848, 8.998, -7.729], [6.724, 4.524, -7.809], [2.222, -0.011, -7.75], [2.294, 4.494, -7.827], [6.75, 6.751, -6.324], [6.75, 2.25, -6.324], [2.25, 6.751, -6.324], [2.25, 2.25, -6.324], [0.0, 6.751, -4.631], [0.0, 2.25, -4.631], [4.5, 6.751, -4.631], [4.5, 2.25, -4.631], [0.0, 0.0, -2.94], [0.0, 4.501, -2.94], [4.5, 0.0, -2.94], [4.5, 4.501, -2.94], [6.75, 9.002, -1.47], [6.75, 4.501, -1.47], [2.25, 0.0, -1.47], [2.25, 4.501, -1.47], [6.75, 6.751, 0.0], [6.75, 2.25, 0.0], [2.25, 6.751, 0.0], [2.25, 2.25, 0.0], [0.0, 6.751, 1.693], [0.0, 2.25, 1.693], [4.5, 6.751, 1.693], [4.5, 2.25, 1.693], [0.0, 0.0, 3.384], [0.0, 4.501, 3.384], [4.5, 0.0, 3.384], [4.5, 4.501, 3.384], [6.75, 9.002, 4.854], [6.75, 4.501, 4.854], [2.25, 0.0, 4.854], [2.25, 4.501, 4.854], [6.75, 6.751, 6.324], [6.75, 2.25, 6.324], [2.25, 6.751, 6.324], [2.25, 2.25, 6.324], [0.006, 6.736, 8.006], [0.01, 2.272, 8.074], [4.494, 6.752, 7.969], [4.493, 2.26, 8.056], [8.832, 4.55, 9.744], [4.471, 4.566, 9.692], [4.624, 8.947, 9.695], [9.044, 8.966, 9.714], [2.344, 8.716, 11.105], [6.625, 4.729, 11.222], [2.453, 2.122, 11.721], [6.825, 8.813, 11.224], [2.22, 4.61, 11.366], [6.684, 2.256, 11.674], [2.55, 5.022, 14.038], [4.349, 1.495, 14.224], [6.106, 6.784, 14.278], [0.755, 8.52, 14.285], [8.083, 3.215, 14.292], [2.568, 0.507, 16.008], [4.341, 5.899, 16.017], [7.073, 5.005, 16.025], [3.474, 3.234, 16.026], [5.258, 8.604, 16.028], [6.174, 2.326, 16.031], [1.678, 6.778, 16.034], [7.97, 7.686, 16.044], [8.886, 1.398, 16.041], [0.812, 4.109, 16.066], [3.467, 7.697, 17.83], [5.264, 4.111, 17.832], [7.068, 0.507, 17.836], [1.692, 2.316, 17.839], [8.892, 5.896, 17.851], [4.375, 1.379, 17.903], [6.188, 6.801, 17.909], [2.592, 5.008, 17.908], [0.785, 8.636, 17.91], [7.946, 3.203, 17.918], [3.48, 3.204, 19.785], [8.875, 1.407, 19.793], [5.282, 8.604, 19.788], [1.673, 6.805, 19.787], [7.074, 5.01, 19.794], [2.579, 0.501, 19.792], [7.98, 7.712, 19.784], [4.376, 5.912, 19.794], [0.776, 4.106, 19.785], [6.17, 2.299, 19.793], [1.677, 2.301, 21.721], [7.07, 0.506, 21.72], [3.476, 7.708, 21.723], [8.883, 5.904, 21.72], [5.277, 4.108, 21.722], [4.367, 1.404, 21.684], [0.78, 8.601, 21.683], [6.175, 6.808, 21.685], [2.583, 5.004, 21.684], [7.978, 3.211, 21.681], [3.48, 3.208, 23.581], [8.876, 1.407, 23.549], [5.269, 8.6, 23.569], [1.683, 6.812, 23.566], [7.081, 5.005, 23.553], [2.572, 0.511, 23.574], [7.975, 7.704, 23.56], [4.376, 5.902, 23.573], [0.789, 4.108, 23.558], [6.17, 2.301, 23.557]]}}], "notes_on_the_results": {"notes": ["at electron barriers under 0.14 eV the Fermi level is inside r²SCAN's own conduction band, whose electrons may hold the barrier up", "the search could add or remove atoms at the chemical potentials given, as if from a reservoir, and the interface energy includes what that gained; had the two crystals been their only source, with pure elements left over or the alloy's proportions shifted, the same cells would give 1.56 J/m², or less if those elements reacted in turn", "along (001) this ordered alloy is a stack of pure planes, and the search tried only three of each face's four endings, so which parent compound's layer meets the contact, and a surplus of up to a plane, may come from that limit or from only a slight preference"]}, "run_times": ["structure search with the learned potential PET-MAD (142 atoms): 1,330 s on 16 vCPUs (AMD EPYC).", "r²SCAN relaxation in our DFT code (142 atoms): 193 s on 16 vCPUs (AMD EPYC).", "r²SCAN single point in our DFT code (142 atoms): 923 s on 60 vCPUs (Intel Xeon)."]}